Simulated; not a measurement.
{"formula": "LaAgOS", "space_group": "P4/nmm", "property": "lattice thermal conductivity", "of": {"temperature_K": 300}, "method": {"name": "the phonons' Boltzmann equation with three-phonon, four-phonon and isotope scattering, and wave-like tunnelling between branches, on forces from r²SCAN", "program": "The DFT code, phono3py 4.13 and FourPhonon 1.3, with our own scripts for the force constants", "known_error": "In our tests near 300 K, some in PBEsol, crystals that were too anharmonic for this method or had imaginary modes came out at 0.3 to 4 times the measured value."}, "notes": ["Wavevectors q are in the reciprocal axes of the conventional cell.", "The remaining notes are on the crystal's structure and ground state.", "r²SCAN puts Cu's and Ag's filled d levels too high, so such a compound's gap is typically 0.6 to 1.1 eV too narrow, and can close."], "caution": "Some of these results are doubtful; see the notes after them.", "values": {"conductivity_W_per_m_K": null}, "structure": {"origin_choice": 2, "cell": {"a": 4.069, "c": 9.1}, "sites": [["Ag", "2a", 0.75, 0.25, 0], ["La", "2c", 0.25, 0.25, 0.3646], ["O", "2b", 0.75, 0.25, 0.5], ["S", "2c", 0.25, 0.25, 0.8081]], "relaxed_in": "r²SCAN", "starting_structure": "a measured one from the Crystallography Open Database"}, "ground_state": {"method": "r²SCAN", "program": "dft", "energy_above_hull_meV_per_atom": 0, "magnetic_order": "none"}, "notes_on_the_results": {"notes": ["The conductivity isn't settled, since at 300 K the calculated widths of its phonons are on average 13.4% of their frequencies, and we trust this perturbation theory only up to 8%. The fitted force constants give no imaginary phonon.", "The solution itself came to 1.89 W/(m K), as a mean over directions. That and the figures below may be far off, and count as no values. In our tests, crystals that were too anharmonic mostly came out at 0.4 to 0.9 times their measured conductivities, but CuI at 4 times. The force constants were fitted to the forces in 90 randomly displaced supercells, with Born charges found by perturbation theory with r²SCAN.", "By direction, the solution came to 2.62 W/(m K) in the plane of a and b, and 0.44 along c.", "The heat capacity is 2.00 MJ/(m³ K). In displacements as large as classical thermal motion's, the cubic forces are 18% of the harmonic ones. The strongest bonds set that figure, which says little of a loosely held atom. Over all the modes, most of which carry little heat, the phonons' widths are on average 13.4% of their frequencies. Four-phonon collisions make 18% of the scattering of those that carry the heat.", "Half of the heat is carried by phonons below 164 cm⁻¹, and nine tenths below 395, in a spectrum that reaches 538. Half is carried by free paths of over 3.1 nm, in modes that hold 9.5% of the heat capacity. Half is carried by phonons that are faster than 2.5 km/s, and half by those that live longer than 0.96 ps. These medians follow whichever modes still carry the heat, so more scattering can raise them. Those figures are of the mean over directions. In the worst one, half of the heat is carried by modes that hold 0.10% of the heat capacity, and the carriers' velocities have a median component that way of 2.2 km/s, and their lifetimes a median of 1.5 ps. In the best, those are 6.9%, 2.0 km/s and 0.96 ps.", "By frequency, in steps of 50 cm⁻¹ from zero, the shares of the heat are 14, 24, 10, 3, 1, 2, 21, 16 and 4%, with 5% above 450. By branch, counted from the lowest at each wavevector, the first 6 carry 6, 5, 4, 5, 9 and 5%, and the other 18 together 66%.", "These are the 8 modes with the largest shares of the heat on this mesh of 1,183 wavevectors, each with its number of equivalent wavevectors, its frequency, speed and lifetime, and their joint share: branch 21 at q = (1/13, 0, 1/7), ×8, 369 cm⁻¹, 12 km/s, 0.96 ps, 1.4%; branch 3 at q = (0, 0, 1/7), ×2, 20 cm⁻¹, 3.8 km/s, 20 ps, 1.2%; branch 21 at q = (1/13, 0, 2/7), ×8, 343 cm⁻¹, 9.4 km/s, 1.3 ps, 1.1%; branch 1 at q = (1/13, 0, 0), ×4, 14 cm⁻¹, 2.2 km/s, 16 ps, 0.9%; branch 2 at q = (1/13, 0, 0), ×4, 17 cm⁻¹, 2.5 km/s, 11 ps, 0.8%; branch 21 at q = (1/13, 1/13, 3/7), ×8, 360 cm⁻¹, 8.8 km/s, 0.99 ps, 0.7%; branch 21 at q = (1/13, 0, 3/7), ×8, 335 cm⁻¹, 8.2 km/s, 1.1 ps, 0.7%; branch 21 at q = (1/13, 1/13, 2/7), ×8, 369 cm⁻¹, 8.9 km/s, 0.84 ps, 0.6%. The modes nearest Γ also stand for the longer waves that the mesh misses, so their shares, and those of the lowest frequencies, depend on the mesh. The four-phonon rates are sampled at random, so the lifetime and share of a mode that is scattered mostly that way can be far off.", "It would be 31% higher without four-phonon scattering, the same with one isotope of each element, and 4% lower by relaxation times, which treat every collision as resisting the flow. Tunnelling between modes gives 10% of it, or 0.19 W/(m K), which is left out of the shares of the heat above. In grains of 100 nm, whose walls scatter every phonon, it is 1.81 W/(m K), or 96% as much. Of the heat in those grains, tunnelling aside, half is carried below 173 cm⁻¹ and nine tenths below 395, and the lowest three branches carry 14%. With the bulk crystal's tunnelling, the conductivity within such a grain is 2.53 W/(m K) along a, 2.53 along b and 0.39 along c. Tunnelling isn't calculated again for the mean values without four-phonon scattering, with one isotope of each element and in grains, but is held at 0.19 W/(m K).", "By the fitted force constants, the lowest optical mode at Γ is 35 cm⁻¹, moving the atoms mostly perpendicular to c, with 62% of its kinetic energy on Ag and 33% on La; and the lowest mode of the waves that double the cell, at M, is 14 cm⁻¹, moving the atoms mostly perpendicular to c, with 100% of its kinetic energy on Ag. Under 40 cm⁻¹ the fit can be off by tens of cm⁻¹, and can hide a weak instability.", "At 300 K its phonons are strongly damped. Heat then also shifts their frequencies, which is left out, and can change the value by a third or more.", "A separate calculation of its harmonic spectrum, by frozen waves, found no imaginary mode at its own wavevectors."]}, "run_times": {"this_property": ["Drawing of randomly displaced supercells: 1 s on 4 vCPUs (Intel Xeon).", "r²SCAN single point, 82 runs: from 14 s (24 atoms, 12 k-points) to 52 s (40 atoms, 2×2×2 k-mesh) on 4 vCPUs (AMD EPYC), summing to 40 min.", "r²SCAN single point, 12 runs: from 14 s to 31 s (both of those: 40 atoms, 12 k-points) on 16 vCPUs, summing to 3.9 min.", "r²SCAN DFPT permittivity and Born charges with their ground state (8 atoms, 100 k-points, further k-points of its own for the field's response): 37 s on 4 vCPUs (AMD EPYC).", "phono3py and FourPhonon, phonon Boltzmann transport with three-phonon scattering and randomly sampled four-phonon processes, after a fit of force constants to given forces (8 atoms, 1,183 three-phonon q-points): 3.4 min on 16 vCPUs (AMD EPYC).", "Together these used 4.6 vCPU-hours."]}}